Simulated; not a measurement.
{"material": "amorphous In₅₃Sn₄₇ oxide", "family": "amorphous oxide semiconductors", "design": {"base": "In", "second": "Sn", "second_percent": 47, "third": null, "third_percent": 0, "fourth": null, "fourth_percent": 0}, "nominal_atomic_percent": {"In": 19.38, "O": 63.44, "Sn": 17.18}, "method": "One cell of this glass, which learned potentials quenched from the melt and DFT then relaxed. One cell's values scatter about the glass's. Springs kept the hot anions from pairing. So fast a quench leaves more disorder than a real glass has, and the composition may really crystallise or unmix. VASP then calculated the cells in r²SCAN+rVV10 at one k-point, without spin. A cell counts as relaxed if no force is over 0.15 eV/Å. A learned potential proposes how the ions follow a strain or a field, and directions in which it slides are pinned. That can leave one cell's modulus a fifth too high. The moduli are Voigt's averages, an upper bound. Neighbours are counted within 1.32 times the cation's usual distance to its three nearest anions, and their means are over the cations. The mean bond length averages each kind of bond's median. The formation energy is from the elements' crystals and molecules, whose runs had their own cutoff and k-meshes, with no correction. The electrons' responses are plain r²SCAN's. The spectrum is of independent electrons on a finer mesh, with the empty bands raised by HSE06's shift. Tauc's line is fitted where α is 30,000 to 200,000 per cm, and no gap is given where it ends well below the cells' lowest transitions. The index is at 633 nm, from ε∞ in a finite field, with that spectrum's dispersion.", "check_against_measurements": {"summary": "Against measurements on dense films and bulk glasses of oxides and oxynitrides, this method's mean error, and its root-mean-square error in a change, were: density 1% low and 5% (45 cases); Young's modulus 18% low and 21% (29 cases); index 1% high and 3% (34 cases); dielectric constant κ 3% low and 37% (76 cases); Tauc gap 13% low and 23% (31 cases, and 1 with no value). Over amorphous materials of all sorts, they were 1% high and 2% for 50 bond lengths, and 1% high and 13% for 53 coordination numbers. No formation energy or thermal conductivity was compared.", "properties": {"density": {"bar": "met", "least_change_taken_as_resolved": "12%"}, "Young's modulus": {"bar": "missed, with an error in a change of 21% (23% among films), against a bar of 11% and 64% for predicting no change", "least_change_taken_as_resolved": "26%"}, "refractive index": {"bar": "missed, with an error in a change of 4.1% among films, against a bar of 3.5% and 19% for predicting no change", "least_change_taken_as_resolved": "7%"}, "dielectric constant κ": {"bar": "missed, with an error in a change of 37% (45% among films), against a bar of 15% and 90% for predicting no change", "least_change_taken_as_resolved": "57%"}, "mean bond length": {"bar": "missed, with an error in a change of 2.7% among films, against a bar of 2% and 22% for predicting no change", "least_change_taken_as_resolved": "4%"}, "mean coordination number": {"bar": "missed, with an error in a change of 13% (15% among films), against a bar of 10% and 69% for predicting no change", "least_change_taken_as_resolved": "17%"}}}, "atoms_in_the_cell": {"In": 18, "O": 61, "Sn": 17}, "density_g_per_cm3": 6.665, "youngs_modulus_gpa": 114.598, "mean_coordination": 5.629, "mean_bond_length_angstrom": 2.11, "formation_energy_ev_per_atom": -1.766, "bulk_modulus_gpa": 109.028, "shear_modulus_gpa": 43.251, "failures": [], "structure_from_the_learned_potential": {"cubic_cell_side_angstrom": 10.822, "positions_angstrom": {"In": [[5.347, 0.933, 3.165], [4.702, 7.332, 0.046], [8.447, 6.219, 10.447], [6.946, 9.438, 1.289], [3.739, 6.953, 3.261], [9.513, 8.629, 7.612], [5.304, 3.266, 10.37], [0.251, 5.228, 7.934], [0.432, 0.644, 6.901], [8.873, 0.477, 4.102], [2.466, 7.989, 8.376], [2.341, 5.156, 5.699], [4.724, 5.399, 8.079], [4.003, 3.856, 2.482], [6.457, 8.64, 8.274], [9.92, 9.059, 1.974], [1.878, 2.534, 10.041], [8.293, 0.922, 10.092]], "O": [[3.949, 4.081, 6.688], [2.231, 6.071, 7.628], [0.906, 3.777, 6.521], [0.657, 1.073, 8.875], [9.736, 1.604, 5.818], [2.333, 7.048, 4.733], [4.311, 2.544, 4.176], [10.49, 9.751, 5.993], [8.098, 10.27, 8.174], [6.375, 5.338, 6.568], [4.111, 5.071, 10.096], [3.89, 5.039, 4.224], [1.872, 6.144, 2.014], [6.243, 1.254, 10.34], [1.14, 4.428, 9.668], [2.378, 8.978, 6.504], [8.22, 9.251, 3.187], [8.9, 2.233, 0.782], [3.797, 2.066, 9.478], [6.796, 2.751, 6.234], [5.569, 2.805, 1.559], [7.311, 1.247, 2.869], [9.255, 2.878, 3.425], [2.579, 7.296, 10.345], [10.333, 0.313, 2.722], [4.833, 7.375, 8.697], [6.827, 7.337, 0.852], [0.148, 5.224, 4.36], [8.726, 9.991, 0.352], [5.884, 7.184, 3.895], [0.867, 1.286, 0.55], [8.128, 7.942, 5.838], [9.065, 4.626, 6.073], [10.592, 7.761, 3.705], [3.315, 0.897, 2.416], [5.513, 8.866, 6.346], [9.877, 7.038, 0.973], [4.789, 5.794, 1.759], [1.091, 2.436, 3.812], [7.57, 4.801, 1.064], [1.854, 9.969, 3.815], [2.688, 3.581, 0.962], [8.651, 6.039, 3.291], [5.46, 0.405, 7.73], [5.673, 9.377, 10.3], [0.919, 9.291, 1.031], [0.488, 9.005, 8.826], [7.327, 10.75, 5.356], [10.63, 7.034, 6.595], [9.187, 5.028, 8.815], [6.544, 4.251, 3.583], [3.824, 8.374, 1.778], [8.148, 7.599, 8.859], [8.267, 2.185, 8.331], [2.358, 0.964, 6.286], [5.725, 9.736, 2.933], [10.793, 4.149, 1.479], [3.421, 9.927, 8.507], [2.948, 10.535, 0.009], [6.434, 4.427, 9.09], [4.29, 0.05, 4.803]], "Sn": [[9.306, 6.486, 5.122], [3.966, 10.249, 6.607], [2.601, 1.165, 4.321], [6.703, 8.882, 4.637], [7.757, 4.14, 7.609], [10.709, 5.887, 2.426], [10.399, 3.373, 5.044], [5.428, 4.0, 5.307], [7.274, 0.967, 7.05], [6.752, 6.033, 2.486], [10.64, 2.21, 1.977], [2.626, 9.901, 1.915], [1.065, 8.539, 5.081], [7.588, 3.068, 2.126], [2.265, 5.416, 0.173], [1.004, 10.379, 10.169], [4.62, 0.224, 9.693]]}}, "structure_relaxed_by_dft": {"cubic_cell_side_angstrom": 10.803, "positions_angstrom": {"In": [[5.346, 0.941, 3.162], [4.688, 7.319, 0.04], [8.418, 6.2, 10.423], [6.935, 9.43, 1.28], [3.728, 6.941, 3.255], [9.492, 8.618, 7.592], [5.304, 3.264, 10.364], [0.257, 5.226, 7.926], [0.419, 0.644, 6.888], [8.873, 0.452, 4.107], [2.467, 7.973, 8.362], [2.336, 5.137, 5.686], [4.693, 5.388, 8.061], [3.968, 3.838, 2.477], [6.444, 8.63, 8.26], [9.906, 9.044, 1.964], [1.871, 2.522, 10.009], [8.306, 0.933, 10.063]], "O": [[3.936, 4.048, 6.677], [2.243, 6.049, 7.614], [0.895, 3.761, 6.522], [0.645, 1.07, 8.857], [9.695, 1.605, 5.82], [2.321, 7.03, 4.725], [4.3, 2.538, 4.185], [10.453, 9.744, 5.957], [8.112, 10.27, 8.163], [6.358, 5.337, 6.553], [4.094, 5.057, 10.082], [3.883, 5.029, 4.215], [1.877, 6.13, 2.023], [6.246, 1.255, 10.325], [1.126, 4.419, 9.648], [2.371, 8.961, 6.492], [8.209, 9.213, 3.185], [8.887, 2.231, 0.784], [3.795, 2.072, 9.454], [6.772, 2.745, 6.22], [5.553, 2.778, 1.576], [7.319, 1.233, 2.881], [9.247, 2.895, 3.414], [2.552, 7.286, 10.33], [10.329, 0.314, 2.719], [4.816, 7.364, 8.678], [6.821, 7.326, 0.847], [0.154, 5.208, 4.355], [8.729, 9.985, 0.35], [5.869, 7.166, 3.892], [0.861, 1.28, 0.548], [8.108, 7.913, 5.835], [9.034, 4.617, 6.051], [10.571, 7.748, 3.692], [3.306, 0.909, 2.409], [5.498, 8.846, 6.335], [9.865, 7.023, 0.955], [4.783, 5.774, 1.75], [1.097, 2.438, 3.817], [7.558, 4.779, 1.055], [1.855, 9.951, 3.813], [2.664, 3.554, 0.959], [8.636, 6.026, 3.281], [5.46, 0.406, 7.715], [5.667, 9.364, 10.281], [0.926, 9.265, 1.032], [0.483, 8.992, 8.801], [7.313, 10.723, 5.352], [10.627, 7.029, 6.58], [9.173, 5.03, 8.791], [6.546, 4.243, 3.582], [3.824, 8.36, 1.767], [8.131, 7.588, 8.846], [8.263, 2.205, 8.315], [2.351, 0.96, 6.284], [5.709, 9.721, 2.922], [10.782, 4.152, 1.463], [3.406, 9.92, 8.497], [2.947, 10.531, 0.009], [6.427, 4.437, 9.082], [4.289, 0.046, 4.793]], "Sn": [[9.293, 6.468, 5.115], [3.954, 10.232, 6.597], [2.6, 1.164, 4.319], [6.69, 8.864, 4.629], [7.74, 4.136, 7.596], [10.688, 5.882, 2.422], [10.377, 3.363, 5.04], [5.418, 3.994, 5.297], [7.273, 0.974, 7.036], [6.74, 6.021, 2.478], [10.627, 2.214, 1.97], [2.627, 9.888, 1.913], [1.058, 8.52, 5.074], [7.577, 3.057, 2.131], [2.251, 5.401, 0.177], [0.999, 10.358, 10.155], [4.617, 0.233, 9.67]]}}, "run_times": ["melt and quench on the learned potential PET-MAD-S 1.6, 5 runs (96 to 104 atoms): 7,774 to 12,470 s each on 4 vCPUs (AMD EPYC, Intel Xeon).", "r²SCAN+rVV10 relaxation in VASP, 6 runs (96 to 104 atoms): 460 to 1,731 s each on 16 vCPUs (AMD EPYC, Intel Xeon).", "r²SCAN response to a field in VASP, 4 runs (101 to 104 atoms): 1,465 to 3,174 s each on 16 vCPUs (AMD EPYC, Intel Xeon).", "r²SCAN+rVV10 force constants in VASP, 4 runs (101 to 104 atoms): 945 to 1,502 s each on 16 vCPUs (AMD EPYC, Intel Xeon).", "r²SCAN+rVV10 elastic constants in VASP, 6 runs (96 to 104 atoms): 1,116 to 2,320 s each on 16 vCPUs (AMD EPYC, Intel Xeon).", "HSE06 levels in VASP, 4 runs (101 to 104 atoms): 271 to 405 s each on 16 vCPUs (AMD EPYC, Intel Xeon).", "r²SCAN optical spectrum in VASP, 4 runs (101 to 104 atoms): 1,442 to 2,953 s each on 16 vCPUs (AMD EPYC, Intel Xeon).", "melt and quench on the learned potential PET-MAD-S 1.6 (with VASP's single points, to correct its pressure) (104 atoms): 5,689 s on 16 vCPUs (AMD EPYC)."]}